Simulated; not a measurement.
{"formula": "CuAlTeS", "space_group": "Cc", "property": "point defect", "of": {"defect": "S vacancy"}, "method": {"name": "HSE06 supercell at one k-point, with the atoms held where r²SCAN left them after a search in PBEsol, and corrected for its size", "program": "VASP 6.6.1, with our DFT code for the band gap and the permittivities, and pydefect 0.10.1 for the correction", "known_error": "Seven anion vacancies' levels were 0.5 eV from measured ones on average."}, "notes": ["Charges from +2 to −2 were calculated, in a supercell of 48 atoms whose images lie 10.5 Å apart. There, at one mean-value k-point, away from Γ, VASP relaxed 14 defect structures with PBEsol, and then, with r²SCAN, the best at each charge that the defect held. A relaxation stops, often at its first step in the second functional, once it is predicted to gain under 4 meV more in the first or 8 meV in the second, and that gain is counted. One that runs out of steps may have up to 50 meV left. The size correction (after Kumagai and Oba) uses a static permittivity of 9.3 to 9.8 by axis.", "Only the nearest neighbours are listed, so longer bonds may be left out.", "The remaining notes are on the crystal's structure and ground state.", "r²SCAN puts Cu's and Ag's filled d levels too high, so such a compound's gap is typically 0.6 to 1.1 eV too narrow, and can close."], "caution": "Some of these results are doubtful; see the notes after them.", "values": {"host_band_gap_eV": 2.48, "stable_charges": [2, 0, -1, -2], "transition_levels": [{"charges": "+2/0", "above_valence_band_eV": 0.21, "below_conduction_band_eV": 2.27}, {"charges": "0/-1", "above_valence_band_eV": 1.32, "below_conduction_band_eV": 1.17}, {"charges": "-1/-2", "above_valence_band_eV": 1.88, "below_conduction_band_eV": 0.6}]}, "structure": {"cell": {"a": 8.003, "b": 8.001, "c": 6.83, "beta": 124.73}, "sites": [["Cu", "4a", 0, 0.1511, 0], ["Al", "4a", 0.0449, 0.3941, 0.4986], ["Te", "4a", 0.148, 0.121, 0.7497], ["S", "4a", 0.15, 0.3788, 0.249]], "relaxed_in": "r²SCAN", "starting_structure": "a calculated one from the Open Quantum Materials Database"}, "ground_state": {"method": "r²SCAN", "program": "our DFT code", "energy_above_hull_meV_per_atom": 45, "magnetic_order": "none"}, "notes_on_the_results": {"notes": ["VASP then ran HSE06 on five of the defect's structures and on the perfect cell, with the atoms held. Those are the states that were stable in r²SCAN or might become so, and the hybrid hasn't tested any other charge. The valence-band top is the perfect cell's highest level, moved by r²SCAN's step from its k-point to the true top, and the gap of 2.5 eV is HSE06's by our DFT code. These values leave out spin–orbit coupling, which narrows the ground state's gap by 0.02 eV.", "As the Fermi level rises through the gap, the defect's charge goes from +2 to 0, then −1, then −2. (+2/0) lies 0.21 eV above the valence-band top and 2.27 eV below the conduction-band bottom. It takes more than one electron at once (negative U), and there the charge +1 lies 1.01 eV higher. (0/−1) lies 1.32 eV above the valence-band top and 1.17 eV below the conduction-band bottom. (−1/−2) lies 1.88 eV above the valence-band top and 0.60 eV below the conduction-band bottom.", "Counting from the valence-band top, the study from r²SCAN's energies, in the same gap, has (+2/0) at 0.13 eV; (0/−1) at 1.42 eV; (−1/−2) at 1.98 eV.", "At a charge of +2, one Al atom nearby moves 1.0 Å away from the site, and then has 1 S at 2.20 Å and 2 Te at 2.55 Å, while one other Al atom moves 0.8 Å away from the site. At a charge of 0, one Cu atom nearby moves 1.0 Å towards the site, and then has 1 Cu at 2.40 Å, 1 Al at 2.67 Å and 2 Te at 2.68 to 2.84 Å, while one other Cu atom moves 1.0 Å towards the site. At a charge of −1, with one unpaired electron and 66% of the atoms' spin on two Al, two Cu and one Te, one Cu atom nearby moves 1.2 Å towards the site, and then has 1 Cu at 2.39 Å, 2 Al at 2.48 to 2.53 Å and 1 Te at 2.67 Å, while one other Cu atom moves 1.0 Å towards the site. At a charge of −2, one Cu atom nearby moves 1.5 Å towards the site, and then has 2 Al at 2.34 to 2.43 Å, 1 Cu at 2.39 Å and 1 Te at 2.71 Å, while one other Cu atom moves 1.2 Å towards the site.", "That near the valence-band top, and at so high a charge, (+2/0) may not lie in the gap at all, given the error of the correction for the cell's size.", "HSE06 often makes so wide a gap too narrow, by a few tenths of an eV or, in the widest, by over 2 eV, so levels may lie further from one edge or both than is given, and one just inside the true gap may be missed."]}, "run_times": {"this_property": ["Our DFT code, r²SCAN single point (8 atoms, 60 k-points): 6 s on 4 vCPUs (AMD EPYC 9R45).", "Our DFT code, HSE06 single point with band energies (8 atoms, 60 k-points, bands at 2 k-points): 96 s on 16 vCPUs (Intel Xeon).", "Our DFT code, r²SCAN single point with band energies (8 atoms, 5×5×5 k-mesh, bands at 4 k-points): 8 s on 4 vCPUs (AMD EPYC 9R45).", "Our DFT code, r²SCAN DFPT Γ-point phonons, permittivity and Born charges with their ground state (8 atoms, 80 k-points, 288-point k-mesh for the density and further k-points of its own for the field's response): 86 s on 16 vCPUs (AMD EPYC).", "pydefect, finite-size charge corrections, 19 runs: 2 to 3 s each on 4 vCPUs (AMD EPYC), summing to 43 s.", "Its runs, timed or not, include those on the perfect crystal, and the semilocal search for the defect's structures."]}}